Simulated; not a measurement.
{"material": "amorphous SiO₂/largely crystalline HfO₂ with an oxide layer of 75% Dy and 25% Ti", "family": "dipole layers between amorphous silica and largely crystalline hafnia", "design": {"dopant": "Dy", "codopant": "Ti", "share": 25}, "added_cations_1e14_per_cm2": {"Dy": 5.44, "Ti": 1.81}, "method": "Learned potentials made this structure. NEP89 quenched the two films, and PET-MAD relaxed them, and then, with every mass set to 25 u, melted the middle of the stack at 5000 K, held it at 3200 K for 4.5 ps, cooled it to 1400 K in 9 ps and then to 100 K, and relaxed it. r²SCAN in our DFT code at 500 eV (PAW, Γ point, dipole correction) then relaxed it for up to 12 steps, towards 0.12 eV/Å. Atoms tagged 0 stayed where the potentials put them, and those tagged 2 moved as one body. The undoped stacks' and crystalline oxides' values were calculated beforehand in our DFT code, with the same PAW files. A threshold shift is the vacuum step of a blank, which is the same stack with a layer of HfO₂, less this stack's. The learned potential is poor for open 4f shells, so it melted Y in place of Dy, and only the DFT relaxation tells the two apart. There Dy is trivalent, with its 4f electrons held in the core, so their levels are left out of the gap.", "check_against_measurements": "This method missed its check: for six elements, differences between mean shifts were 0.32 V off, where 0.25 was allowed and predicting no change gives 0.44. That supports a large change's direction, and not its size. The other quantities are unchecked. Measured with Dy alone, in other stacks: about −0.25 V from a 1 nm cap, of which an unknown share reached the interface (Van Elshocht et al., Journal of Vacuum Science and Technology B 27, 209, 2009). Measured with Ti alone, in other stacks: about +0.25 V for 1 nm of its oxide (Maeng et al., Applied Physics Letters 96, 082905, 2010).", "limits": "There is no silicon channel, gate metal or fixed charge, and the layer was put at the interface by hand. The potentials have no explicit long-range electrostatics. PET-MAD's energies favour large dipoles more than r²SCAN's do, so it probably exaggerates differences between layers. The slab's free faces can set its gap. The melt's height is fixed by an assumed volume for each oxide, which the added thickness mostly repeats.", "note": "This is one small glass. Its step scatters from glass to glass by 0.6 to 1.2 V, depending on the layer, so only the mean of many is a prediction. A state's shares are as our DFT code divides it among the atoms, and another division would give other shares.", "caution": "Some of these results are doubtful; see the notes after them.", "zero_of_the_shifts": "The blank only adds HfO₂ to HfO₂, which should shift nothing, yet its vacuum step lies 0.26 ± 0.05 V from that of the stack with no layer, for an unknown cause. So the zero of these shifts is unsure by about that much, and those from the blank were mostly more negative than the measured ones. This layer's mean shift is negative from the blank and positive from the stack with no layer, so the calculation doesn't show which way it moves a threshold.", "threshold_shift_of_all_cells_V": {"mean": -0.188, "standard_error": 0.069, "cells": 127, "mean_from_the_stack_with_no_layer": 0.077}, "r2SCAN": {"vacuum_step_hafnia_less_silica_eV": -0.345, "slab_gap_eV": 3.384, "highest_filled_state_shares": {"O": 0.95, "Si": 0.0, "Hf": 0.03, "Dy": 0.01, "Ti": 0.02}, "lowest_empty_state_shares": {"O": 0.2, "Si": 0.01, "Hf": 0.0, "Dy": 0.02, "Ti": 0.76}, "threshold_shift_V": -1.496, "largest_force_left_eV_per_angstrom": 0.099, "dopants": {"Dy": {"effective_coordination_number": 5.63, "oxygen_bond_angstrom": 2.274, "share_of_its_oxygens_on_Si": 0.55, "share_of_its_oxygens_on_Hf": 0.41}, "Ti": {"effective_coordination_number": 4.12, "oxygen_bond_angstrom": 1.845, "share_of_its_oxygens_on_Si": 0.44, "share_of_its_oxygens_on_Hf": 0.22}}, "Si_O_Si_bridges": 40, "oxygens_on_one_Si": 16, "O_O_bonds": 0}, "structure_from_the_learned_potentials": {"cell_angstrom": [10.5, 10.5, 29.0], "elements": "O Si O Si O O Si Si O Si O Si O O O O Si O O O O Si Si O O O Si O O O O O Si O O O O Si O O O O Si O O Si Si Si O O O Si O O Si O O O O O O Si Si O O O O O Si Si Si Si O Hf O O Hf O O O Hf Hf O O O Hf O Hf O Hf O O Hf O O O O Hf O O O O O Hf Hf O O Hf Hf O O Hf Hf O Hf O O Hf O O O O O O O O Hf O Hf O Hf O O O O O O Hf O O O Hf Hf Hf Dy Dy O Dy O O Ti Ti O O Dy Dy O Dy O O O O O O O", "tags": "001110000111110001010111100110010101011101101011111100110110000000000011112222222112121111212222121111112121222222222121111222211122121211112111111111111111111111111", "positions_angstrom": [[10.264, 2.8, 5.365], [2.263, 7.018, 6.91], [2.256, 4.016, 12.508], [6.688, 0.402, 12.565], [3.573, 7.926, 11.119], [3.798, 2.827, 8.155], [10.419, 5.594, 7.405], [8.931, 3.667, 5.874], [3.517, 6.931, 5.907], [4.199, 8.414, 15.043], [4.151, 0.941, 9.869], [3.516, 2.425, 9.706], [9.546, 2.727, 17.872], [2.023, 2.382, 10.384], [2.628, 7.058, 8.49], [5.298, 7.05, 7.73], [6.586, 6.3, 8.323], [3.546, 9.469, 13.923], [7.691, 7.498, 8.388], [8.863, 6.288, 10.384], [1.378, 5.684, 6.727], [7.332, 8.975, 14.807], [2.804, 1.643, 16.805], [9.152, 2.369, 9.81], [0.598, 10.175, 11.251], [4.754, 1.205, 6.213], [3.985, 2.627, 6.55], [6.06, 10.239, 11.149], [0.731, 7.204, 13.996], [5.816, 10.239, 8.184], [1.142, 0.468, 5.996], [9.385, 0.108, 18.371], [9.658, 3.0, 8.435], [2.704, 1.542, 12.85], [2.437, 2.69, 6.002], [7.637, 3.409, 16.279], [10.167, 6.987, 8.182], [7.498, 5.604, 10.999], [4.236, 3.54, 10.643], [5.876, 1.082, 13.73], [7.506, 3.908, 5.088], [1.191, 7.946, 10.379], [5.692, 0.487, 9.683], [3.308, 9.922, 7.306], [7.099, 6.42, 12.285], [5.055, 7.336, 6.143], [0.473, 9.388, 9.857], [9.043, 7.427, 9.243], [6.334, 5.796, 9.835], [7.858, 1.436, 11.929], [9.411, 8.929, 9.705], [3.456, 4.645, 11.545], [1.452, 8.335, 6.402], [1.031, 9.946, 8.402], [2.6, 7.139, 10.08], [0.185, 2.412, 12.413], [5.306, 8.948, 5.92], [2.575, 5.606, 10.566], [2.796, 3.112, 17.496], [5.923, 6.235, 5.278], [10.247, 4.506, 8.588], [1.723, 9.815, 6.98], [6.281, 4.722, 5.849], [6.855, 5.044, 7.338], [4.933, 3.802, 5.921], [8.547, 2.899, 7.257], [9.44, 5.187, 6.184], [0.447, 2.175, 7.85], [0.943, 2.064, 6.281], [4.836, 10.209, 6.878], [1.698, 2.527, 11.999], [7.776, 2.472, 10.646], [0.672, 5.392, 20.153], [0.542, 9.302, 18.475], [0.697, 6.419, 23.849], [0.692, 8.861, 23.91], [9.446, 2.473, 23.488], [2.442, 6.468, 21.89], [4.192, 6.418, 23.847], [2.443, 1.221, 21.906], [2.442, 7.714, 23.479], [4.278, 4.199, 18.631], [5.957, 5.332, 18.235], [9.443, 9.193, 22.097], [4.049, 1.312, 15.81], [5.945, 2.473, 23.488], [4.263, 7.801, 20.002], [5.936, 1.467, 19.746], [6.01, 8.14, 18.242], [2.389, 6.843, 19.807], [5.94, 6.472, 21.889], [2.689, 0.579, 18.057], [0.696, 5.055, 22.372], [2.443, 3.939, 22.091], [7.694, 8.861, 23.912], [0.694, 3.617, 23.907], [7.565, 0.059, 20.212], [9.443, 7.717, 23.48], [7.744, 2.596, 19.768], [2.416, 8.478, 18.553], [4.075, 8.966, 16.496], [4.117, 2.65, 19.963], [4.214, 0.077, 20.205], [9.386, 6.616, 19.726], [4.194, 10.307, 22.388], [0.777, 0.126, 20.185], [9.446, 6.469, 21.893], [10.277, 7.702, 15.871], [7.695, 10.309, 22.39], [5.945, 3.943, 22.093], [7.695, 1.175, 23.865], [2.444, 2.47, 23.488], [0.694, 10.307, 22.389], [9.447, 3.939, 22.089], [7.697, 5.055, 22.37], [0.697, 1.174, 23.865], [4.192, 8.859, 23.908], [9.56, 1.571, 19.701], [4.195, 1.173, 23.864], [7.772, 7.886, 19.972], [4.322, 5.3, 20.308], [4.459, 5.344, 12.52], [0.506, 7.86, 19.923], [5.945, 9.197, 22.101], [7.697, 3.618, 23.903], [5.944, 1.225, 21.906], [5.943, 7.715, 23.479], [7.257, 9.937, 16.095], [7.659, 9.346, 18.498], [9.362, 8.058, 17.922], [4.193, 5.055, 22.371], [2.443, 9.194, 22.097], [7.66, 5.301, 20.226], [9.444, 1.22, 21.907], [2.729, 5.516, 18.338], [7.692, 6.42, 23.843], [1.062, 10.2, 13.887], [2.442, 1.502, 19.893], [8.476, 7.894, 14.982], [5.796, 2.786, 18.055], [4.193, 3.616, 23.904], [7.623, 4.041, 18.312], [4.29, 9.251, 18.504], [6.014, 6.725, 19.781], [1.766, 8.595, 12.654], [6.297, 1.452, 15.982], [7.616, 3.983, 11.159], [5.206, 7.26, 12.547], [0.841, 2.646, 19.669], [6.615, 1.837, 9.7], [9.387, 2.806, 15.98], [2.587, 0.6, 14.364], [8.956, 1.444, 14.922], [3.592, 7.014, 14.492], [9.776, 0.654, 13.07], [1.762, 5.475, 14.707], [9.198, 5.337, 18.159], [0.753, 4.407, 18.012], [0.907, 6.223, 16.511], [5.958, 0.207, 18.17], [0.242, 3.922, 15.577], [7.651, 9.75, 13.307], [0.728, 9.231, 16.481], [1.606, 1.462, 15.735], [5.815, 8.32, 14.518]]}, "structure_after_r2SCAN": {"cell_angstrom": [10.5, 10.5, 29.0], "elements": "O Si O Si O O Si Si O Si O Si O O O O Si O O O O Si Si O O O Si O O O O O Si O O O O Si O O O O Si O O Si Si Si O O O Si O O Si O O O O O O Si Si O O O O O Si Si Si Si O Hf O O Hf O O O Hf Hf O O O Hf O Hf O Hf O O Hf O O O O Hf O O O O O Hf Hf O O Hf Hf O O Hf Hf O Hf O O Hf O O O O O O O O Hf O Hf O Hf O O O O O O Hf O O O Hf Hf Hf Dy Dy O Dy O O Ti Ti O O Dy Dy O Dy O O O O O O O", "tags": "001110000111110001010111100110010101011101101011111100110110000000000011112222222112121111212222121111112121222222222121111222211122121211112111111111111111111111111", "positions_angstrom": [[10.264, 2.8, 5.365], [2.263, 7.018, 6.91], [2.001, 4.064, 12.322], [6.795, 0.343, 12.416], [3.691, 7.906, 11.028], [3.798, 2.827, 8.155], [10.419, 5.594, 7.405], [8.931, 3.667, 5.874], [3.517, 6.931, 5.907], [4.353, 8.72, 14.76], [4.142, 0.948, 9.874], [3.5, 2.43, 9.694], [9.754, 3.047, 17.467], [1.948, 2.438, 10.193], [2.628, 7.058, 8.49], [5.298, 7.05, 7.73], [6.586, 6.3, 8.323], [3.784, 9.735, 13.582], [7.691, 7.498, 8.388], [8.851, 6.311, 10.403], [1.378, 5.684, 6.727], [7.484, 8.972, 14.605], [3.041, 1.99, 16.429], [9.171, 2.292, 9.757], [0.634, 10.222, 11.204], [4.754, 1.205, 6.213], [3.985, 2.627, 6.55], [6.114, 10.19, 11.041], [0.825, 7.323, 13.701], [5.816, 10.239, 8.184], [1.142, 0.468, 5.996], [9.627, 0.413, 17.922], [9.658, 3.0, 8.435], [2.757, 1.697, 12.533], [2.437, 2.69, 6.002], [7.837, 3.767, 15.874], [10.167, 6.987, 8.182], [7.519, 5.552, 10.989], [4.189, 3.532, 10.688], [6.001, 1.049, 13.563], [7.506, 3.908, 5.088], [1.26, 7.992, 10.379], [5.683, 0.498, 9.656], [3.308, 9.922, 7.306], [7.061, 6.2, 12.344], [5.055, 7.336, 6.143], [0.488, 9.396, 9.85], [9.044, 7.43, 9.246], [6.337, 5.811, 9.846], [7.949, 1.372, 11.811], [9.433, 8.918, 9.714], [3.33, 4.624, 11.529], [1.452, 8.335, 6.402], [1.031, 9.946, 8.402], [2.639, 7.156, 10.06], [0.074, 2.357, 12.215], [5.306, 8.948, 5.92], [2.603, 5.617, 10.485], [3.012, 3.47, 17.078], [5.923, 6.235, 5.278], [10.247, 4.506, 8.588], [1.723, 9.815, 6.98], [6.281, 4.722, 5.849], [6.855, 5.044, 7.338], [4.933, 3.802, 5.921], [8.547, 2.899, 7.257], [9.44, 5.187, 6.184], [0.447, 2.175, 7.85], [0.943, 2.064, 6.281], [4.836, 10.209, 6.878], [1.566, 2.554, 11.796], [7.804, 2.426, 10.581], [0.902, 5.716, 19.717], [0.776, 9.605, 18.051], [0.953, 6.754, 23.417], [0.948, 9.195, 23.479], [9.702, 2.807, 23.056], [2.698, 6.803, 21.459], [4.448, 6.752, 23.416], [2.7, 1.555, 21.475], [2.698, 8.049, 23.048], [4.525, 4.541, 18.208], [6.197, 5.677, 17.796], [9.699, 9.528, 21.666], [4.278, 1.674, 15.439], [6.201, 2.807, 23.056], [4.489, 8.133, 19.622], [6.181, 1.822, 19.335], [6.216, 8.474, 17.853], [2.62, 7.18, 19.391], [6.196, 6.807, 21.458], [2.936, 0.92, 17.671], [0.952, 5.39, 21.941], [2.699, 4.273, 21.659], [7.95, 9.196, 23.481], [0.95, 3.952, 23.475], [7.842, 0.413, 19.778], [9.699, 8.051, 23.049], [7.985, 2.935, 19.354], [2.658, 8.809, 18.145], [4.273, 9.423, 16.14], [4.344, 2.99, 19.533], [4.47, 0.427, 19.795], [9.615, 6.939, 19.308], [4.45, 10.642, 21.957], [1.021, 0.449, 19.751], [9.702, 6.803, 21.462], [10.437, 7.752, 15.626], [7.951, 10.643, 21.959], [6.201, 4.278, 21.662], [7.951, 1.51, 23.434], [2.7, 2.805, 23.057], [0.95, 10.642, 21.958], [9.703, 4.273, 21.657], [7.953, 5.39, 21.938], [0.953, 1.508, 23.433], [4.448, 9.194, 23.477], [9.77, 1.856, 19.282], [4.451, 1.508, 23.432], [7.998, 8.209, 19.572], [4.61, 5.621, 19.882], [4.124, 5.338, 12.694], [0.739, 8.192, 19.506], [6.201, 9.532, 21.669], [7.953, 3.952, 23.472], [6.2, 1.559, 21.475], [6.199, 8.05, 23.048], [7.489, 10.018, 15.819], [7.896, 9.645, 18.091], [9.574, 8.336, 17.566], [4.449, 5.389, 21.94], [2.699, 9.528, 21.666], [7.907, 5.627, 19.784], [9.701, 1.554, 21.476], [2.977, 5.838, 17.964], [7.948, 6.755, 23.412], [1.274, 10.387, 13.731], [2.666, 1.852, 19.486], [8.59, 7.858, 14.77], [6.045, 3.116, 17.654], [4.449, 3.95, 23.473], [7.852, 4.389, 17.901], [4.518, 9.595, 18.16], [6.241, 7.051, 19.362], [1.95, 8.747, 12.552], [6.566, 1.648, 15.682], [7.668, 3.94, 11.061], [5.208, 7.147, 12.499], [1.052, 2.964, 19.268], [6.587, 1.86, 9.663], [9.527, 3.1, 15.606], [2.792, 0.827, 14.088], [8.947, 1.608, 14.756], [3.641, 7.345, 14.273], [9.837, 0.602, 13.055], [1.941, 5.601, 14.329], [9.438, 5.676, 17.704], [0.981, 4.682, 17.662], [1.198, 6.377, 16.176], [6.212, 0.551, 17.756], [0.377, 4.174, 15.107], [7.81, 9.719, 13.11], [0.908, 9.334, 16.071], [1.811, 1.756, 15.408], [5.948, 8.391, 14.302]]}, "notes_on_the_results": {"known_limit": "Where our DFT code holds a lanthanide's 4f shell in the core, it uses pslibrary's PAW files with an added f projector. That projector was set by agreement with VASP, so a repeat in VASP isn't wholly independent. "}, "run_times": ["melt and quench of 2 cells with the learned potential PET-MAD, 64 runs (165 atoms): 1,990 to 5,839 s each on 4 vCPUs (AMD EPYC, Intel Xeon).", "r²SCAN relaxation in our DFT code, 128 runs (165 atoms): 114 to 1,464 s each on 16 vCPUs (AMD EPYC, Intel Xeon).", "HSE06 single point in our DFT code, 4 runs (165 atoms): 517 to 882 s each on 16 vCPUs (AMD EPYC)."]}